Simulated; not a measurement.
{"formula": "CaCuF4", "space_group": "I4/mcm", "property": "altermagnetism and spin splitting", "method": {"name": "r²SCAN", "program": "dft", "known_error": "Its classing of a given order agreed with a second analysis for all 137 antiferromagnets in our tests, so it is as sure as the calculated order and structure."}, "notes": ["The remaining notes are on the crystal's structure and ground state.", "r²SCAN can choose the wrong magnetic order, or give one to a crystal that really has none."], "caution": "The crystal's structure or ground state is in some doubt; see the notes after the results.", "structure": {"cell": {"a": 5.388, "c": 10.294}, "sites": [["Ca", "4a", 0, 0, 0.25], ["Cu", "4d", 0, 0.5, 0], ["F", "16l", 0.1787, 0.6787, 0.1278]], "relaxed_in": "r²SCAN", "starting_structure": "a measured one from the Crystallography Open Database"}, "values": {"is_altermagnet": false, "largest_spin_moment_within_a_sphere_μB": 0.77, "best_other_order_less_best_altermagnet_meV_per_magnetic_atom": -1.8}, "ground_state": {"method": "r²SCAN", "program": "dft", "energy_above_hull_meV_per_atom": 0, "magnetic_order": "antiferromagnetic"}, "notes_on_the_results": {"notes": ["In the calculated order, spins are parallel out to 3.81 Å, and opposed in all of the Cu–Cu pairs at 5.15 Å and in none at 5.39 Å. The real crystal's pattern can be another.", "It isn't an altermagnet, since a translation takes one spin's atoms to the other's, which makes the two spins' bands the same at every k-point. Of the orders that were searched, the best altermagnet lies 1.8 meV per Cu higher. That compares the best order of each sort on the structure and k-points of the search's rougher runs, and so leaves out what each gains by relaxing.", "The remaining notes are on the crystal's structure and ground state.", "Without a U, the gap in r²SCAN of a compound with moments on an open d shell can be several times too narrow."]}}